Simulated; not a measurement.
{"material": "Fm-3m ScAs(100) on Fd-3m ZrW₂(100)", "family": "joints between two conductors", "design": {"substrate": "ZrW2", "film": "ScAs", "fit": 1}, "method": "One abrupt interface between two stoichiometric slabs in vacuum, at 0 K, with the film strained to the substrate. Indices are on the axes of each space group's standard setting. Each crystal was relaxed beforehand in r²SCAN+rVV10 in VASP. The learned potential PET-MAD ranked its faces and endings, and with D3 chose the arrangement, and but for magnetic metals and some other magnets set the film's thinning and inner displacements and each slab's far face, which DFT holds as they are. r²SCAN+rVV10 in our DFT code (PAW, 480 eV, dipole correction) relaxed up to 6 Å on each side of the interface, and the same atoms of each slab alone, for up to three pairs of endings. The values are those of the pair with the highest work of separation less the cost of its two cuts, which is the potential's less what the bare slabs gain in DFT.", "check_against_measurements": {"summary": "The works were compared with published values for 30 pairs. The 6 pairs of solid elements, whose values rest on estimated surface energies, were 0.27 J/m² off (root mean square), but the 24 of a metal on a carbide, nitride or boride, mostly measured as liquid drops and then raised by 28% (the median by which the solid metals' calculated surface energies exceed their liquids' measured surface tensions), were 1.3 J/m² too high on average, and their differences hardly beat predicting none (1.15 against 1.26 J/m²). The work functions of 41 faces, nearly all of elements, were 0.31 eV off, and 0.11 eV too low on average. Works between other compounds, and the distance, are unchecked. About a fifth of the library was added after this comparison: most of its magnets, ordered alloys and semimetals, every crystal of over 24 atoms, and those with Pr, Nd or a noble gas.", "properties": {"work of separation": {"bar": "missed, with an error in a change of 1.18 J/m², against a bar of 0.45 and 1.44 for predicting no change", "least_change_taken_as_resolved": "1.45 J/m²"}, "contact potential": {"bar": "missed, with an error in a change of 0.41 eV, against a bar of 0.30 and 0.82 for predicting no change", "least_change_taken_as_resolved": "0.45 eV"}}}, "warnings": ["Nothing tests how far the two crystals would react in time, or whether this interface could be grown. Other faces, endings or oxygen contents can give very different values."], "caution": "Some of these results are doubtful; see the notes after them.", "substrate": {"formula": "ZrW2", "space_group": "Fd-3m", "lattice_lengths_A": [7.607, 7.607, 7.607], "face": "(100)", "cells_in_the_ending": 1, "outer_planes_before_relaxing": "W₂, Zr at 1.0 Å, W₂ at 1.9 Å, Zr at 2.9 Å", "on_the_relaxed_bare_face": "each element's outermost atom lies at a depth of 0.0 Å for W and 0.8 Å for Zr", "bare_work_function_eV": 4.17}, "film": {"formula": "ScAs", "space_group": "Fm-3m", "lattice_lengths_A": [5.47, 5.47, 5.47], "face": "(100)", "cells_in_the_ending": 1, "outer_planes_before_relaxing": "ScAs, ScAs at 2.7 Å", "on_the_relaxed_bare_face": "each element's outermost atom lies at a depth of 0.0 Å for As and 0.2 Å for Sc", "note": "The lattice lengths are the unstrained crystal's, and the bare levels the strained film's.", "bare_work_function_eV": 4.35}, "fit": "2 cells of ScAs(100) on 1 of ZrW₂(100), with [010] along [011], in 28.9 Å² and 41 atoms; the film is strained by −1.7% and −1.7% in the plane and +0.9% along its normal", "values": {"work_of_separation_J_per_m2": 3.11, "shortest_distance_across_A": 2.65, "contact_potential_eV": 0.18}, "standard_errors": {}, "definitions": {"work_of_separation_J_per_m2": "The energy to part the interface into two relaxed slabs, with the film still strained.", "shortest_distance_across_A": "The shortest distance between an atom of the substrate and one of the film.", "contact_potential_eV": "The film's work function less the substrate's, on the bare faces that join."}, "search": ["the learned potential PET-MAD, with D3's dispersion, relaxed 32 placings of 2 pairs of endings, and has a work of separation of 3.33 J/m² for this one", "ZrW₂ ends, before relaxing and in one cell of its face, in W₂, Zr at 1.0 Å, W₂ at 1.9 Å, Zr at 2.9 Å", "ScAs ends, before relaxing and in one cell of its face, in ScAs, ScAs at 2.7 Å"], "other_endings": ["in the same DFT with ZrW₂ ending in Zr, W₂ at 1.0 Å, Zr at 1.9 Å, W₂ at 2.9 Å, which ranks 0.63 J/m² behind: contact potential +0.70 eV and work of separation 2.46 J/m², with a bare work function of 3.65 eV for ZrW₂ and As–Zr nearest across (its joined cell's furthest atom, of As, moved 0.52 Å)"], "bonding": "shortest distance across 2.65 Å (As–W, the film's atom first); contacts within 1.17 times their covalent radii and 0.7 Å of both atoms' shortest: As–W 13.8 per nm² at 2.65–2.71 Å, As–Zr 3.5 per nm² at 2.86 Å, Sc–W 13.8 per nm² at 2.91–3.10 Å, Sc–Zr 3.5 per nm² at 3.50 Å", "structure": {"cell_A": [[5.379, 0.0, 0.0], [0.0, 5.379, 0.0], [0.0, 0.0, 38.4]], "symbols": "Zr W W Zr W W Zr W W Zr W W Zr W W Zr W W Zr W W Sc As Sc As Sc As Sc As Sc As Sc As Sc As Sc As Sc As Sc As", "substrate_atoms": 21, "positions_from_the_learned_potential_A": [[0.01, 2.69, 6.61], [2.7, 1.33, 7.38], [2.7, 4.05, 7.37], [0.01, 5.37, 8.28], [1.35, 2.69, 9.23], [4.04, 2.69, 9.22], [2.69, 5.38, 10.17], [0.0, 4.04, 11.12], [0.0, 1.34, 11.12], [2.69, 2.69, 12.08], [4.03, 0.0, 13.03], [1.34, 0.0, 13.03], [5.37, 2.69, 13.98], [2.69, 1.34, 14.93], [2.7, 4.04, 14.94], [5.37, 0.0, 15.86], [1.36, 2.69, 16.79], [4.03, 2.69, 16.86], [2.67, 0.0, 17.79], [0.04, 4.05, 18.67], [0.04, 1.33, 18.67], [1.0, 0.01, 31.59], [1.01, 2.7, 31.79], [1.01, 2.7, 28.96], [1.01, 0.01, 28.94], [1.01, 0.0, 26.2], [1.01, 2.69, 26.2], [0.99, 2.69, 23.49], [1.02, 0.0, 23.53], [1.2, 0.0, 20.95], [0.9, 2.69, 20.74], [3.69, 2.7, 31.59], [3.7, 0.01, 31.79], [3.7, 0.01, 28.96], [3.7, 2.69, 28.94], [3.7, 2.69, 26.2], [3.7, 0.0, 26.2], [3.72, 0.0, 23.48], [3.68, 2.69, 23.41], [3.56, 2.69, 20.66], [3.84, 0.0, 20.4]], "relaxed_positions_A": [[0.01, 2.69, 6.61], [2.7, 1.33, 7.38], [2.7, 4.05, 7.37], [0.01, 5.37, 8.28], [1.35, 2.69, 9.23], [4.04, 2.69, 9.22], [2.69, 5.38, 10.17], [0.0, 4.04, 11.12], [0.0, 1.34, 11.12], [2.69, 2.69, 12.08], [4.03, 0.0, 13.03], [1.34, 0.0, 13.03], [5.38, 2.69, 13.97], [2.69, 1.34, 14.94], [2.69, 4.04, 14.94], [5.37, 0.0, 15.85], [1.36, 2.69, 16.82], [4.03, 2.69, 16.86], [2.68, 0.0, 17.81], [0.01, 4.07, 18.65], [0.01, 1.31, 18.65], [0.98, 0.01, 31.66], [0.98, 2.69, 31.85], [0.98, 2.69, 29.02], [0.98, 0.0, 29.0], [0.98, 0.0, 26.27], [0.98, 2.69, 26.27], [0.97, 2.69, 23.54], [1.0, 0.0, 23.57], [1.17, 0.0, 20.98], [0.9, 2.69, 20.74], [3.67, 2.7, 31.66], [3.67, 0.01, 31.85], [3.67, 0.01, 29.02], [3.67, 2.69, 29.0], [3.67, 2.69, 26.27], [3.67, 0.0, 26.27], [3.69, 0.0, 23.55], [3.66, 2.69, 23.48], [3.57, 2.69, 20.75], [3.82, 0.0, 20.43]], "largest_force_eV_per_A": 0.025}, "notes_on_the_results": {"warnings": ["ScAs has few states at its Fermi level, which its faces, strain or doping can therefore move, and it's calculated without spin–orbit coupling."]}, "run_times": ["structure search with the learned potential PET-MAD and D3 (41 atoms): 171 s on 16 vCPUs (AMD EPYC).", "r²SCAN+rVV10 relaxation of a slab in our DFT code, 5 runs (20 to 41 atoms): 36 to 129 s each on 16 vCPUs (Intel Xeon).", "r²SCAN+rVV10 single point of a slab in our DFT code, 5 runs (20 to 41 atoms): 99 to 413 s each on 16 vCPUs (Intel Xeon)."]}